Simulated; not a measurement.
{"series": "Responses to fields and strains: AlN with 8 X on cation sites, in a cell of 48 formula units, with the dopants in quasi-random arrangement 2, stress-free", "what_changes": "the element X", "about": "These values are gathered from the members' own records, and the series may have further members that aren't given here. A pair of members is compared in the methods that have both. The methods disagree on it if two put it in opposite orders, each by more than any stated margin, and it's otherwise too close to tell if one is within that margin. Signs are counted likewise. A percentage is null where the mean size is within the margin. Agreement between methods doesn't show that they're right.", "quantities": [{"quantity": "the wurtzite phase's static permittivity along c", "methods_and_checks": ["DFT, for one domain at 0 K, from structures that the learned potential PET-MAD proposed. Each functional has its own relaxations. Against measurements, the static permittivity of stress-free cells in r²SCAN+rVV10 had errors of −35 to +15% (9 values) in AlN and its alloys."], "members": [{"member": "Sc", "r²SCAN+rVV10": 10.77, "r²SCAN": 10.79, "PBEsol": 11.51, "LDA": 11.26, "HSE06": 10.71}, {"member": "B", "r²SCAN+rVV10": 9.92, "r²SCAN": 10.0, "PBEsol": 10.37, "LDA": 10.05, "HSE06": 9.71}, {"member": "Y", "r²SCAN+rVV10": 11.0, "r²SCAN": 11.04, "PBEsol": 11.77, "LDA": 11.48, "HSE06": 10.98}, {"member": "La", "r²SCAN+rVV10": 12.7, "r²SCAN": 12.76, "PBEsol": 13.59, "LDA": 13.33, "HSE06": 12.42}, {"member": "In", "r²SCAN+rVV10": 9.75, "r²SCAN": 9.79, "PBEsol": 10.41, "LDA": 10.09, "HSE06": 9.66}], "agreement": {"margin": 0.05, "all methods": {"on_each_member's_sign": {"agree": 5, "disagree": 0}, "on_each_pair's_order": {"agree": 9, "disagree": 0, "too_close_to_tell": 1}}, "r²SCAN against r²SCAN+rVV10": {"on_each_member's_sign": {"agree": 5, "disagree": 0}, "on_each_pair's_order": {"agree": 10, "disagree": 0}, "mean_difference": 0.048, "mean_absolute_difference_as_percent_of_the_mean_size": 0.4, "mean_absolute_difference_in_changes_between_members_as_percent_of_their_mean_size": 2.0}, "PBEsol against r²SCAN+rVV10": {"on_each_member's_sign": {"agree": 5, "disagree": 0}, "on_each_pair's_order": {"agree": 9, "disagree": 0, "too_close_to_tell": 1}, "mean_difference": 0.702, "mean_absolute_difference_as_percent_of_the_mean_size": 6.5, "mean_absolute_difference_in_changes_between_members_as_percent_of_their_mean_size": 14.2}, "LDA against r²SCAN+rVV10": {"on_each_member's_sign": {"agree": 5, "disagree": 0}, "on_each_pair's_order": {"agree": 9, "disagree": 0, "too_close_to_tell": 1}, "mean_difference": 0.414, "mean_absolute_difference_as_percent_of_the_mean_size": 3.8, "mean_absolute_difference_in_changes_between_members_as_percent_of_their_mean_size": 16.5}, "HSE06 against r²SCAN+rVV10": {"on_each_member's_sign": {"agree": 5, "disagree": 0}, "on_each_pair's_order": {"agree": 9, "disagree": 0, "too_close_to_tell": 1}, "mean_difference": -0.132, "mean_absolute_difference_as_percent_of_the_mean_size": 1.2, "mean_absolute_difference_in_changes_between_members_as_percent_of_their_mean_size": 9.6}}}, {"quantity": "the wurtzite phase's e33, in C/m²", "methods_and_checks": ["DFT, for one domain at 0 K, from structures that the learned potential PET-MAD proposed. Each functional has its own relaxations. Against measurements, the constants e of stress-free cells in r²SCAN+rVV10 had errors of −13 to +24% (14 values) in AlN and its alloys."], "members": [{"member": "Sc", "r²SCAN+rVV10": 1.93, "r²SCAN": 1.87, "PBEsol": 2.02, "LDA": 2.11, "HSE06": 1.95}, {"member": "B", "r²SCAN+rVV10": 1.32, "r²SCAN": 1.3, "PBEsol": 1.46, "LDA": 1.53, "HSE06": 1.39}, {"member": "Y", "r²SCAN+rVV10": 1.76, "r²SCAN": 1.71, "PBEsol": 1.87, "LDA": 1.93, "HSE06": 1.79}, {"member": "La", "r²SCAN+rVV10": 1.24, "r²SCAN": 1.2, "PBEsol": 1.37, "LDA": 1.42, "HSE06": 1.26}, {"member": "In", "r²SCAN+rVV10": 1.37, "r²SCAN": 1.32, "PBEsol": 1.4, "LDA": 1.46, "HSE06": 1.37}], "agreement": {"margin": 0.015, "all methods": {"on_each_member's_sign": {"agree": 5, "disagree": 0}, "on_each_pair's_order": {"agree": 9, "disagree": 1}}, "r²SCAN against r²SCAN+rVV10": {"on_each_member's_sign": {"agree": 5, "disagree": 0}, "on_each_pair's_order": {"agree": 10, "disagree": 0}, "mean_difference": -0.044, "mean_absolute_difference_as_percent_of_the_mean_size": 2.9, "mean_absolute_difference_in_changes_between_members_as_percent_of_their_mean_size": 4.9}, "PBEsol against r²SCAN+rVV10": {"on_each_member's_sign": {"agree": 5, "disagree": 0}, "on_each_pair's_order": {"agree": 9, "disagree": 1}, "mean_difference": 0.1, "mean_absolute_difference_as_percent_of_the_mean_size": 6.6, "mean_absolute_difference_in_changes_between_members_as_percent_of_their_mean_size": 14.3}, "LDA against r²SCAN+rVV10": {"on_each_member's_sign": {"agree": 5, "disagree": 0}, "on_each_pair's_order": {"agree": 9, "disagree": 1}, "mean_difference": 0.166, "mean_absolute_difference_as_percent_of_the_mean_size": 10.9, "mean_absolute_difference_in_changes_between_members_as_percent_of_their_mean_size": 13.7}, "HSE06 against r²SCAN+rVV10": {"on_each_member's_sign": {"agree": 5, "disagree": 0}, "on_each_pair's_order": {"agree": 9, "disagree": 1}, "mean_difference": 0.028, "mean_absolute_difference_as_percent_of_the_mean_size": 1.8, "mean_absolute_difference_in_changes_between_members_as_percent_of_their_mean_size": 8.2}}}, {"quantity": "the wurtzite phase's d33 with its plane clamped, in pm/V", "methods_and_checks": ["DFT, for one domain at 0 K, from structures that the learned potential PET-MAD proposed. Each functional has its own relaxations. Against measurements, the constants d of stress-free cells in r²SCAN+rVV10 had errors of −22 to +28% (9 values) in AlN and its alloys."], "members": [{"member": "Sc", "r²SCAN+rVV10": 6.67, "r²SCAN": 6.42, "PBEsol": 7.64, "LDA": 7.73, "HSE06": 6.81}, {"member": "B", "r²SCAN+rVV10": 3.19, "r²SCAN": 3.2, "PBEsol": 3.78, "LDA": 3.77, "HSE06": 3.36}, {"member": "Y", "r²SCAN+rVV10": 6.0, "r²SCAN": 5.84, "PBEsol": 6.97, "LDA": 6.9, "HSE06": 6.21}, {"member": "La", "r²SCAN+rVV10": 3.98, "r²SCAN": 3.86, "PBEsol": 4.76, "LDA": 4.69, "HSE06": 4.07}, {"member": "In", "r²SCAN+rVV10": 3.8, "r²SCAN": 3.68, "PBEsol": 4.15, "LDA": 4.11, "HSE06": 3.8}], "agreement": {"margin": 0.05, "all methods": {"on_each_member's_sign": {"agree": 5, "disagree": 0}, "on_each_pair's_order": {"agree": 10, "disagree": 0}}, "r²SCAN against r²SCAN+rVV10": {"on_each_member's_sign": {"agree": 5, "disagree": 0}, "on_each_pair's_order": {"agree": 10, "disagree": 0}, "mean_difference": -0.128, "mean_absolute_difference_as_percent_of_the_mean_size": 2.8, "mean_absolute_difference_in_changes_between_members_as_percent_of_their_mean_size": 6.1}, "PBEsol against r²SCAN+rVV10": {"on_each_member's_sign": {"agree": 5, "disagree": 0}, "on_each_pair's_order": {"agree": 10, "disagree": 0}, "mean_difference": 0.732, "mean_absolute_difference_as_percent_of_the_mean_size": 15.5, "mean_absolute_difference_in_changes_between_members_as_percent_of_their_mean_size": 17.7}, "LDA against r²SCAN+rVV10": {"on_each_member's_sign": {"agree": 5, "disagree": 0}, "on_each_pair's_order": {"agree": 10, "disagree": 0}, "mean_difference": 0.712, "mean_absolute_difference_as_percent_of_the_mean_size": 15.1, "mean_absolute_difference_in_changes_between_members_as_percent_of_their_mean_size": 19.9}, "HSE06 against r²SCAN+rVV10": {"on_each_member's_sign": {"agree": 5, "disagree": 0}, "on_each_pair's_order": {"agree": 10, "disagree": 0}, "mean_difference": 0.122, "mean_absolute_difference_as_percent_of_the_mean_size": 2.6, "mean_absolute_difference_in_changes_between_members_as_percent_of_their_mean_size": 5.5}}}, {"quantity": "the wurtzite phase's thickness coupling kt², in %", "methods_and_checks": ["DFT, for one domain at 0 K, from structures that the learned potential PET-MAD proposed. Each functional has its own relaxations. Against measurements, the coupling of stress-free cells in r²SCAN+rVV10 had errors of −4 to +94% (7 values) in AlN and its alloys."], "members": [{"member": "Sc", "r²SCAN+rVV10": 11.9, "r²SCAN": 11.2, "PBEsol": 13.1, "LDA": 14.1, "HSE06": 12.3}, {"member": "B", "r²SCAN+rVV10": 4.6, "r²SCAN": 4.5, "PBEsol": 5.7, "LDA": 6.1, "HSE06": 5.2}, {"member": "Y", "r²SCAN+rVV10": 9.8, "r²SCAN": 9.3, "PBEsol": 11.1, "LDA": 11.6, "HSE06": 10.3}, {"member": "La", "r²SCAN+rVV10": 4.2, "r²SCAN": 3.9, "PBEsol": 5.1, "LDA": 5.3, "HSE06": 4.5}, {"member": "In", "r²SCAN+rVV10": 5.7, "r²SCAN": 5.3, "PBEsol": 5.9, "LDA": 6.3, "HSE06": 5.7}], "agreement": {"margin": 0.15, "all methods": {"on_each_member's_sign": {"agree": 5, "disagree": 0}, "on_each_pair's_order": {"agree": 10, "disagree": 0}}, "r²SCAN against r²SCAN+rVV10": {"on_each_member's_sign": {"agree": 5, "disagree": 0}, "on_each_pair's_order": {"agree": 10, "disagree": 0}, "mean_difference": -0.4, "mean_absolute_difference_as_percent_of_the_mean_size": 5.5, "mean_absolute_difference_in_changes_between_members_as_percent_of_their_mean_size": 6.8}, "PBEsol against r²SCAN+rVV10": {"on_each_member's_sign": {"agree": 5, "disagree": 0}, "on_each_pair's_order": {"agree": 10, "disagree": 0}, "mean_difference": 0.94, "mean_absolute_difference_as_percent_of_the_mean_size": 13.0, "mean_absolute_difference_in_changes_between_members_as_percent_of_their_mean_size": 12.1}, "LDA against r²SCAN+rVV10": {"on_each_member's_sign": {"agree": 5, "disagree": 0}, "on_each_pair's_order": {"agree": 10, "disagree": 0}, "mean_difference": 1.44, "mean_absolute_difference_as_percent_of_the_mean_size": 19.9, "mean_absolute_difference_in_changes_between_members_as_percent_of_their_mean_size": 18.9}, "HSE06 against r²SCAN+rVV10": {"on_each_member's_sign": {"agree": 5, "disagree": 0}, "on_each_pair's_order": {"agree": 10, "disagree": 0}, "mean_difference": 0.36, "mean_absolute_difference_as_percent_of_the_mean_size": 5.0, "mean_absolute_difference_in_changes_between_members_as_percent_of_their_mean_size": 6.8}}}, {"quantity": "the wurtzite phase's C33, in GPa", "methods_and_checks": ["DFT, for one domain at 0 K, from structures that the learned potential PET-MAD proposed. Each functional has its own relaxations. Against measurements, the stiffness of stress-free cells in r²SCAN+rVV10 had errors of −16 to +14% (19 values) in AlN and its alloys."], "members": [{"member": "Sc", "r²SCAN+rVV10": 290.0, "r²SCAN": 291.0, "PBEsol": 264.0, "LDA": 274.0, "HSE06": 287.0}, {"member": "B", "r²SCAN+rVV10": 413.0, "r²SCAN": 406.0, "PBEsol": 387.0, "LDA": 406.0, "HSE06": 414.0}, {"member": "Y", "r²SCAN+rVV10": 293.0, "r²SCAN": 292.0, "PBEsol": 268.0, "LDA": 280.0, "HSE06": 289.0}, {"member": "La", "r²SCAN+rVV10": 312.0, "r²SCAN": 310.0, "PBEsol": 288.0, "LDA": 302.0, "HSE06": 309.0}, {"member": "In", "r²SCAN+rVV10": 361.0, "r²SCAN": 360.0, "PBEsol": 338.0, "LDA": 355.0, "HSE06": 361.0}], "agreement": {"margin": 1.5, "all methods": {"on_each_member's_sign": {"agree": 5, "disagree": 0}, "on_each_pair's_order": {"agree": 9, "disagree": 0, "too_close_to_tell": 1}}, "r²SCAN against r²SCAN+rVV10": {"on_each_member's_sign": {"agree": 5, "disagree": 0}, "on_each_pair's_order": {"agree": 9, "disagree": 0, "too_close_to_tell": 1}, "mean_difference": -2.0, "mean_absolute_difference_as_percent_of_the_mean_size": 0.7, "mean_absolute_difference_in_changes_between_members_as_percent_of_their_mean_size": 5.4}, "PBEsol against r²SCAN+rVV10": {"on_each_member's_sign": {"agree": 5, "disagree": 0}, "on_each_pair's_order": {"agree": 10, "disagree": 0}, "mean_difference": -24.8, "mean_absolute_difference_as_percent_of_the_mean_size": 7.4, "mean_absolute_difference_in_changes_between_members_as_percent_of_their_mean_size": 2.5}, "LDA against r²SCAN+rVV10": {"on_each_member's_sign": {"agree": 5, "disagree": 0}, "on_each_pair's_order": {"agree": 10, "disagree": 0}, "mean_difference": -10.4, "mean_absolute_difference_as_percent_of_the_mean_size": 3.1, "mean_absolute_difference_in_changes_between_members_as_percent_of_their_mean_size": 8.3}, "HSE06 against r²SCAN+rVV10": {"on_each_member's_sign": {"agree": 5, "disagree": 0}, "on_each_pair's_order": {"agree": 10, "disagree": 0}, "mean_difference": -1.8, "mean_absolute_difference_as_percent_of_the_mean_size": 0.7, "mean_absolute_difference_in_changes_between_members_as_percent_of_their_mean_size": 4.1}}}]}